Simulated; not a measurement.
{"series": "the reactions of one O vacancy (at O100, a vacancy of O) in a stack of amorphous SiO₂ on amorphous InGaZnO₄ (model 2), by the reagent", "what_changes": "the reagent", "about": "These values are gathered from the members' own records, and the series may have further members that aren't given here. A pair of members is compared in the methods that have both. The methods disagree on it if two put it in opposite orders, each by more than any stated margin, and it's otherwise too close to tell if one is within that margin. Signs are counted likewise. A percentage is null where the mean size is within the margin. Agreement between methods doesn't show that they're right.", "quantities": [{"quantity": "the barrier from the start, in eV", "methods_and_checks": [{"for": ["H that leaves", "a proton that strips its H"], "about": "Plane-wave PAW DFT, with waves that fade out about a cutoff of 510 eV and end at 561, the one k-point (¼, ¼, ¼) and 0.01 eV of Gaussian smearing. A learned potential proposed each route, and r²SCAN and HSE06 each relaxed its ends and its elastic band, unless a member's note says otherwise. The other hybrids are single points on HSE06's path, and the other functionals on r²SCAN's. Each member has its own lowest route, so the partner atoms can differ, as well as what the series changes. A route has a start and an end. Each is this route's own local minimum, with the reactants or the products side by side, and their lowest form can lie well under it. Against 10 measured activation energies of H₂'s reaction with dangling bonds and of the H's loss, with zero-point terms, HSE06 was 0.35 eV off on average (16% of their size). That missed our marks, but beat predicting no change between like cases. The others' mean misses were: HISS 0.36 eV (17%), r²SCAN 0.39 eV (18%). At the Si and Ge of a channel, its barriers counted from H₂ in the gas were on average 0.33 eV too low (21%), and its energies to free an H atom 0.48 eV too high (18%). Some of the measured barriers count from H₂ dissolved in the oxide, which could move that first error by 0.1 eV (6%) either way. Those are all in Si, SiGe, SiC or SiO₂, and no other material's, passivant's or step's energy was checked."}, {"for": ["H₂"], "about": "Plane-wave PAW DFT, with waves that fade out about a cutoff of 510 eV and end at 561, the one k-point (¼, ¼, ¼) and 0.01 eV of Gaussian smearing. A learned potential proposed each route, and r²SCAN and HSE06 each relaxed its ends and its elastic band, unless a member's note says otherwise. The other hybrids are single points on HSE06's path, and the other functionals on r²SCAN's. Each member has its own lowest route, so the partner atoms can differ, as well as what the series changes. A route has a start and an end. Each is this route's own local minimum, with the reactants or the products side by side, and their lowest form can lie well under it. A site alone was relaxed once from the clean stack's structure, with no search for lower forms. Against 10 measured activation energies of H₂'s reaction with dangling bonds and of the H's loss, with zero-point terms, HSE06 was 0.35 eV off on average (16% of their size). That missed our marks, but beat predicting no change between like cases. The others' mean misses were: HISS 0.36 eV (17%), r²SCAN 0.39 eV (18%). At the Si and Ge of a channel, its barriers counted from H₂ in the gas were on average 0.33 eV too low (21%), and its energies to free an H atom 0.48 eV too high (18%). Some of the measured barriers count from H₂ dissolved in the oxide, which could move that first error by 0.1 eV (6%) either way. Those are all in Si, SiGe, SiC or SiO₂, and no other material's, passivant's or step's energy was checked."}], "members": [{"member": "H that leaves", "note": "The step is H in the O vacancy → the vacancy + H on a nearby anion, in a cell of charge +1.", "HSE06": 2.21, "HISS": 2.55, "r²SCAN": 2.27}, {"member": "H₂", "note": "The step is the O vacancy + H₂ → 2 H on its cations. In HSE06 an atom over 5 Å away moves by over 0.4 Å between the ends, so the energies may include a change in the stack itself.", "HSE06": 1.81, "HISS": 1.85, "r²SCAN": 1.7, "r²SCAN+rVV10": 1.68, "RPBE": 1.96}, {"member": "a proton that strips its H", "note": "The step is H in the O vacancy + H on a nearby anion → the vacancy + H₂, in a cell of charge +2. The two paths differ in whether Zn59–O131 and In39–O101 change, so some of the functionals' spread may come from that.", "HSE06": 1.7, "HISS": 1.76, "r²SCAN": 1.55}], "agreement": {"margin": 0.05, "all methods": {"on_each_member's_sign": {"agree": 3, "disagree": 0}, "on_each_pair's_order": {"agree": 3, "disagree": 0}}, "HISS against HSE06": {"on_each_member's_sign": {"agree": 3, "disagree": 0}, "on_each_pair's_order": {"agree": 3, "disagree": 0}, "mean_difference": 0.147, "mean_absolute_difference_as_percent_of_the_mean_size": 7.7, "mean_absolute_difference_in_changes_between_members_as_percent_of_their_mean_size": 58.8}, "r²SCAN against HSE06": {"on_each_member's_sign": {"agree": 3, "disagree": 0}, "on_each_pair's_order": {"agree": 3, "disagree": 0}, "mean_difference": -0.0667, "mean_absolute_difference_as_percent_of_the_mean_size": 5.6, "mean_absolute_difference_in_changes_between_members_as_percent_of_their_mean_size": 41.2}}}, {"quantity": "the reverse barrier, in eV", "methods_and_checks": [{"for": ["H that leaves", "a proton that strips its H"], "about": "Plane-wave PAW DFT, with waves that fade out about a cutoff of 510 eV and end at 561, the one k-point (¼, ¼, ¼) and 0.01 eV of Gaussian smearing. A learned potential proposed each route, and r²SCAN and HSE06 each relaxed its ends and its elastic band, unless a member's note says otherwise. The other hybrids are single points on HSE06's path, and the other functionals on r²SCAN's. Each member has its own lowest route, so the partner atoms can differ, as well as what the series changes. A route has a start and an end. Each is this route's own local minimum, with the reactants or the products side by side, and their lowest form can lie well under it. Against 10 measured activation energies of H₂'s reaction with dangling bonds and of the H's loss, with zero-point terms, HSE06 was 0.35 eV off on average (16% of their size). That missed our marks, but beat predicting no change between like cases. The others' mean misses were: HISS 0.36 eV (17%), r²SCAN 0.39 eV (18%). At the Si and Ge of a channel, its barriers counted from H₂ in the gas were on average 0.33 eV too low (21%), and its energies to free an H atom 0.48 eV too high (18%). Some of the measured barriers count from H₂ dissolved in the oxide, which could move that first error by 0.1 eV (6%) either way. Those are all in Si, SiGe, SiC or SiO₂, and no other material's, passivant's or step's energy was checked."}, {"for": ["H₂"], "about": "Plane-wave PAW DFT, with waves that fade out about a cutoff of 510 eV and end at 561, the one k-point (¼, ¼, ¼) and 0.01 eV of Gaussian smearing. A learned potential proposed each route, and r²SCAN and HSE06 each relaxed its ends and its elastic band, unless a member's note says otherwise. The other hybrids are single points on HSE06's path, and the other functionals on r²SCAN's. Each member has its own lowest route, so the partner atoms can differ, as well as what the series changes. A route has a start and an end. Each is this route's own local minimum, with the reactants or the products side by side, and their lowest form can lie well under it. A site alone was relaxed once from the clean stack's structure, with no search for lower forms. Against 10 measured activation energies of H₂'s reaction with dangling bonds and of the H's loss, with zero-point terms, HSE06 was 0.35 eV off on average (16% of their size). That missed our marks, but beat predicting no change between like cases. The others' mean misses were: HISS 0.36 eV (17%), r²SCAN 0.39 eV (18%). At the Si and Ge of a channel, its barriers counted from H₂ in the gas were on average 0.33 eV too low (21%), and its energies to free an H atom 0.48 eV too high (18%). Some of the measured barriers count from H₂ dissolved in the oxide, which could move that first error by 0.1 eV (6%) either way. Those are all in Si, SiGe, SiC or SiO₂, and no other material's, passivant's or step's energy was checked."}], "members": [{"member": "H that leaves", "note": "The step is H in the O vacancy → the vacancy + H on a nearby anion, in a cell of charge +1.", "HSE06": 0.38, "HISS": 0.33, "r²SCAN": 0.35}, {"member": "H₂", "note": "The step is the O vacancy + H₂ → 2 H on its cations. In HSE06 an atom over 5 Å away moves by over 0.4 Å between the ends, so the energies may include a change in the stack itself.", "HSE06": 2.01, "HISS": 2.28, "r²SCAN": 1.94, "r²SCAN+rVV10": 1.94, "RPBE": 1.57}, {"member": "a proton that strips its H", "note": "The step is H in the O vacancy + H on a nearby anion → the vacancy + H₂, in a cell of charge +2. The two paths differ in whether Zn59–O131 and In39–O101 change, so some of the functionals' spread may come from that.", "HSE06": 1.07, "HISS": 1.11, "r²SCAN": 1.12}], "agreement": {"margin": 0.05, "all methods": {"on_each_member's_sign": {"agree": 3, "disagree": 0}, "on_each_pair's_order": {"agree": 3, "disagree": 0}}, "HISS against HSE06": {"on_each_member's_sign": {"agree": 3, "disagree": 0}, "on_each_pair's_order": {"agree": 3, "disagree": 0}, "mean_difference": 0.0867, "mean_absolute_difference_as_percent_of_the_mean_size": 10.4, "mean_absolute_difference_in_changes_between_members_as_percent_of_their_mean_size": 19.6}, "r²SCAN against HSE06": {"on_each_member's_sign": {"agree": 3, "disagree": 0}, "on_each_pair's_order": {"agree": 3, "disagree": 0}, "mean_difference": -0.0167, "mean_absolute_difference_as_percent_of_the_mean_size": 4.3, "mean_absolute_difference_in_changes_between_members_as_percent_of_their_mean_size": 7.4}}}, {"quantity": "the reaction energy, in eV", "methods_and_checks": [{"for": ["H that leaves", "a proton that strips its H"], "about": "Plane-wave PAW DFT, with waves that fade out about a cutoff of 510 eV and end at 561, the one k-point (¼, ¼, ¼) and 0.01 eV of Gaussian smearing. A learned potential proposed each route, and r²SCAN and HSE06 each relaxed its ends and its elastic band, unless a member's note says otherwise. The other hybrids are single points on HSE06's path, and the other functionals on r²SCAN's. Each member has its own lowest route, so the partner atoms can differ, as well as what the series changes. A route has a start and an end. Each is this route's own local minimum, with the reactants or the products side by side, and their lowest form can lie well under it. Against 10 measured activation energies of H₂'s reaction with dangling bonds and of the H's loss, with zero-point terms, HSE06 was 0.35 eV off on average (16% of their size). That missed our marks, but beat predicting no change between like cases. The others' mean misses were: HISS 0.36 eV (17%), r²SCAN 0.39 eV (18%). At the Si and Ge of a channel, its barriers counted from H₂ in the gas were on average 0.33 eV too low (21%), and its energies to free an H atom 0.48 eV too high (18%). Some of the measured barriers count from H₂ dissolved in the oxide, which could move that first error by 0.1 eV (6%) either way. Those are all in Si, SiGe, SiC or SiO₂, and no other material's, passivant's or step's energy was checked."}, {"for": ["H₂"], "about": "Plane-wave PAW DFT, with waves that fade out about a cutoff of 510 eV and end at 561, the one k-point (¼, ¼, ¼) and 0.01 eV of Gaussian smearing. A learned potential proposed each route, and r²SCAN and HSE06 each relaxed its ends and its elastic band, unless a member's note says otherwise. The other hybrids are single points on HSE06's path, and the other functionals on r²SCAN's. Each member has its own lowest route, so the partner atoms can differ, as well as what the series changes. A route has a start and an end. Each is this route's own local minimum, with the reactants or the products side by side, and their lowest form can lie well under it. A site alone was relaxed once from the clean stack's structure, with no search for lower forms. Against 10 measured activation energies of H₂'s reaction with dangling bonds and of the H's loss, with zero-point terms, HSE06 was 0.35 eV off on average (16% of their size). That missed our marks, but beat predicting no change between like cases. The others' mean misses were: HISS 0.36 eV (17%), r²SCAN 0.39 eV (18%). At the Si and Ge of a channel, its barriers counted from H₂ in the gas were on average 0.33 eV too low (21%), and its energies to free an H atom 0.48 eV too high (18%). Some of the measured barriers count from H₂ dissolved in the oxide, which could move that first error by 0.1 eV (6%) either way. Those are all in Si, SiGe, SiC or SiO₂, and no other material's, passivant's or step's energy was checked."}], "members": [{"member": "H that leaves", "note": "The step is H in the O vacancy → the vacancy + H on a nearby anion, in a cell of charge +1.", "HSE06": 1.83, "HISS": 2.21, "r²SCAN": 1.92}, {"member": "H₂", "note": "The step is the O vacancy + H₂ → 2 H on its cations. In HSE06 an atom over 5 Å away moves by over 0.4 Å between the ends, so the energies may include a change in the stack itself.", "HSE06": -0.2, "HISS": -0.44, "r²SCAN": -0.24, "r²SCAN+rVV10": -0.26, "RPBE": 0.38}, {"member": "a proton that strips its H", "note": "The step is H in the O vacancy + H on a nearby anion → the vacancy + H₂, in a cell of charge +2. The two paths differ in whether Zn59–O131 and In39–O101 change, so some of the functionals' spread may come from that.", "HSE06": 0.63, "HISS": 0.65, "r²SCAN": 0.44}], "agreement": {"margin": 0.05, "all methods": {"on_each_member's_sign": {"agree": 2, "disagree": 1}, "on_each_pair's_order": {"agree": 3, "disagree": 0}}, "HISS against HSE06": {"on_each_member's_sign": {"agree": 3, "disagree": 0}, "on_each_pair's_order": {"agree": 3, "disagree": 0}, "mean_difference": 0.0533, "mean_absolute_difference_as_percent_of_the_mean_size": 24.1, "mean_absolute_difference_in_changes_between_members_as_percent_of_their_mean_size": 30.5}, "r²SCAN against HSE06": {"on_each_member's_sign": {"agree": 3, "disagree": 0}, "on_each_pair's_order": {"agree": 3, "disagree": 0}, "mean_difference": -0.0467, "mean_absolute_difference_as_percent_of_the_mean_size": 12.0, "mean_absolute_difference_in_changes_between_members_as_percent_of_their_mean_size": 13.8}}}]}